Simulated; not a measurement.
{"formula": "YMn4Al8", "space_group": "I4/mmm", "property": "surface energy and work function", "of": {"face": "(1 1 0)", "terminations": ["2 Al, with 2 Al at 0.76 Å and 2 Mn at 1.75 Å beneath it as cut", "YMn2, with 2 Al at 1.39 Å beneath it as cut"]}, "method": {"name": "r²SCAN on a slab", "program": "dft", "known_error": "In our r²SCAN tests on four faces of Fe and Ni, work functions were 0.25 to 1.0 eV too low, and Fe's mean surface energy matched measurement; other magnets' are untested."}, "notes": ["The slab was started in the crystal's magnetic order, and no other was tried at the face.", "The surface stress is rough: in our test on one face of a metal, it went from 0.8 to 1.9 N/m with the mesh and the thickness.", "The moments are sizes, for each element's outermost atoms, however deep those lie. Each is within a sphere whose radius is about 0.4 of its atom's shortest bond, so a change in that bond at the face changes the value by that alone.", "The cut breaks 25.0 Mn–Al (2.57 to 2.69 Å), 18.8 Y–Al (3.04 to 3.22 Å), 6.3 Al–Al (2.78 Å) and 6.3 Y–Mn (3.39 Å) bonds per nm², for the two new faces together.", "The slab's two sides differ, so its energy and stress are their means, and any pair of numbers is in the order of the terminations.", "The slab is bare and stoichiometric. A learned potential (PET-OMat) chose its cut and starting positions, from which r²SCAN relaxed it, with its middle held. A reconstruction may have been missed, and no other thickness was tried.", "The remaining notes are on the crystal's structure and ground state.", "A non-collinear magnetic order, of which none was calculated, may be lower.", "r²SCAN can give a metal moments that are too large, or that the real one lacks, and can choose the wrong order."], "caution": "The crystal's structure or ground state is in some doubt; see the notes after the results.", "structure": {"cell": {"a": 8.892, "c": 5.088}, "sites": [["Y", "2a", 0, 0, 0], ["Mn", "8f", 0.25, 0.25, 0.25], ["Al", "8i", 0.3421, 0, 0], ["Al", "8j", 0.2786, 0.5, 0]], "relaxed_in": "r²SCAN", "starting_structure": "a calculated one from the Materials Project", "slab": {"atoms": 52, "thickness_A": 12.6, "surface_cell": {"a": 5.09, "b": 12.58, "gamma": 90.0}}}, "values": {"mean_surface_energy_J_per_m2": 1.74, "work_function_eV": [4.02, 3.71], "mean_tensile_surface_stress_averaged_over_directions_N_per_m": 0.5, "outer_atoms_move_out_from_slab_middle_A": [{"Al": -0.11}, {"Mn": 0.13, "Y": -0.11}], "moment_within_spheres_of_topmost_atoms_μB": [{"Mn": 2.82}, {"Mn": 3.85}], "their_moment_within_spheres_in_the_crystal_μB": [{"Mn": 2.74}, {"Mn": 2.74}]}, "ground_state": {"method": "r²SCAN", "program": "dft", "energy_above_hull_meV_per_atom": 0, "magnetic_order": "antiferromagnetic"}, "notes_on_the_results": {"notes": ["Another cut of this face gives 1.76 J/m², as the mean of its two sides.", "Another cut of this face gives 1.77 J/m².", "The remaining notes are on the crystal's structure and ground state.", "Against the structure on which the magnetic orders were first compared, the lowest one's relaxation strains the crystal by up to 2.3% and shifts atoms by up to 0.04 Å."]}, "run_times": {"this_property": ["The learned potential PET-OMat, first guess at the structure, which DFT may not use (26 atoms): 13 s on 4 vCPUs (AMD EPYC).", "The learned potential PET-OMat, screening and relaxations of candidate slabs, 4 runs: from 44 s (at most 96 atoms, 1 face) to 2.5 min (at most 191 atoms, 6 faces) on 16 vCPUs (Intel Xeon), summing to 5.4 min.", "r²SCAN relaxation in a fixed cell, 6 runs (spin-polarised, cell with vacuum): from 1.8 min (52 atoms, 24 k-points, 5 steps) to 6.8 min (78 atoms, 20 k-points, 5 steps) on 16 vCPUs (AMD EPYC), summing to 21 min.", "r²SCAN single point, 9 runs (spin-polarised): from 64 s (26 atoms, 616 k-points) to 7.8 min (78 atoms, 42 k-points, cell with vacuum) on 16 vCPUs (AMD EPYC), summing to 25 min.", "Together these used 14 vCPU-hours.", "These runs were for 6 cuts of its faces together."]}}